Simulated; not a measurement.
{"formula": "YF3", "space_group": "Pm-3m", "property": "dielectric response", "method": {"name": "r²SCAN perturbation theory, at 0 K", "program": "dft", "known_error": "In our tests against measurements, in r²SCAN, electronic permittivities of main-group and closed-shell compounds were typically 4% too high (65 crystals), and static ones under 20 were 4% off (85, mostly measured at room temperature)."}, "notes": ["The indices and the reflectance, at normal incidence, hold well below the gap and above the vibrations, and the polarisability is by Clausius and Mossotti's relation.", "Tensors have x along a and y in the plane of a and b, and a Born tensor is that of the atom at its site's listed position, with a row for each direction of the field.", "The listed frequencies are harmonic, at Γ and transverse, with each degenerate set given once. Stability away from Γ wasn't calculated.", "The remaining notes are on the crystal's structure and ground state.", "A real form can lie above another if it is made at high pressure or temperature. DFT can also misrank two forms, as r²SCAN puts rutile above anatase, and hcp Co above bcc.", "The gap of a halide in r²SCAN is typically 25 to 35% too narrow, by our tests."], "values": {"static_permittivity": 6.03, "electronic_permittivity": 1.89, "ionic_permittivity": 4.14, "refractive_index": 1.37, "principal_refractive_indices": [1.375, 1.375, 1.375], "birefringence": 0.0, "reflectance_below_the_gap": 0.025, "electronic_polarisability_Å3_per_formula_unit": 4.5, "static_permittivity_tensor": [[6.03, 0, 0], [0, 6.03, 0], [0, 0, 6.03]], "electronic_permittivity_tensor": [[1.89, 0, 0], [0, 1.89, 0], [0, 0, 1.89]], "born_charges_e": [{"site": "Y", "mean": 3.69}, {"site": "F", "mean": -1.23, "tensor": [[-2.36, 0, 0], [0, -0.67, 0], [0, 0, -0.67]]}], "infrared_active_frequencies_cm-1": [147, 429], "permittivity_that_each_adds": [2.87, 1.26], "other_optical_frequencies_cm-1": [98], "highest_polar_longitudinal_frequency_cm-1": 568}, "measured": ["Measured on YF3 (Pnma): electronic permittivity 2.289 (along a, 295 K, polarized infrared reflectance).", "Measured on YF3 (Pnma): electronic permittivity 2.453 (along c, 295 K, polarized infrared reflectance).", "Measured on YF3 (Pnma): highest zone-centre phonon 514 cm⁻¹ (295 K, polarized Raman).", "Measured on YF3 (Pnma): refractive index 1.46 (at 2500 nm).", "Measured on YF3 (Pnma): static permittivity 15.8 (along c, 295 K, polarized infrared reflectance)."], "structure": {"cell": {"a": 4.352}, "sites": [["Y", "1a", 0, 0, 0], ["F", "3d", 0.5, 0, 0]], "relaxed_in": "r²SCAN", "starting_structure": "a calculated one from the Alexandria database"}, "ground_state": {"method": "r²SCAN", "program": "dft", "energy_above_hull_meV_per_atom": 111, "magnetic_order": "none"}, "notes_on_the_results": {"notes": ["Of the 4.14 that the ions add to the mean permittivity, 2.87 comes from the vibration at 147 cm⁻¹ (kinetic energy 74% F and 26% Y) and 1.26 from that at 429 cm⁻¹ (87% F and 13% Y). The polar vibrations' mean frequency, weighted by what each adds and taken over inverse squares, is 172 cm⁻¹.", "The lowest optical vibration's kinetic energy is 100% F, and the highest one's 87% F and 13% Y.", "The structure's symmetry forbids piezoelectricity.", "The remaining notes are on the crystal's structure and ground state.", "The crystal lies 111 meV per atom above another structure of this formula, a measured one (COD 4124705) in space group Pnma."]}, "run_times": {"this_property": ["r²SCAN DFPT Γ-point phonons, permittivity and Born charges with their ground state (4 atoms, 108 k-points, further k-points of its own for the field's response): 10 s on 4 vCPUs (AMD EPYC)."]}}